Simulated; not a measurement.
{"formula": "Y3MnAl3Si2", "space_group": "P-62m", "property": "magnetic ground state among collinear orders", "method": {"name": "r²SCAN", "program": "dft", "known_error": "On metals of V to Ni other than oxides and halides in our tests, it told rightly whether a magnet has a net moment or is an antiferromagnet in 82 of 96, made strong magnets' net moments 14% too large on average, and gave moments to 13 of 22 that have no magnetic order. Its competing phases and elements may have used any of our builds. Put on one zero, their energies agreed within 0.13 meV per atom in nine of ten, but about one magnetic run in fifty ended in another state."}, "notes": ["The moments are spins alone, and a site's is that within a sphere whose radius is about 0.4 of its atom's shortest bond.", "Plain r²SCAN's moments in the antiferromagnetic metals that we tested were about right where the measured ones are large, but 1 to 2 μB too high where those are about 2 μB or less. Plain r²SCAN also gives moments, small or large, to many metals that have no magnetic order."], "caution": "Some of these results are doubtful; see the notes after them.", "structure": {"cell": {"a": 6.916, "c": 4.225}, "sites": [["Y", "3f", 0.4157, 0, 0], ["Mn", "1a", 0, 0, 0], ["Al", "3g", 0.7624, 0, 0.5], ["Si", "2d", "1/3", "2/3", 0.5]], "relaxed_in": "r²SCAN", "starting_structure": "a calculated one from the Alexandria database"}, "values": {"magnetic_order": "antiferromagnetic", "kind_of_order_is_decided_in_this_method": true, "net_moment_μB_per_formula_unit": 0.0, "site_moments_μB": {"Y": [0.04, -0.04], "Mn": [3.29, -3.29]}, "list_of_orders": [{"order": "the ground state's order (spins opposed in all of the Mn–Mn pairs at 4.24 Å and none at 6.88 Å)", "energy_meV_per_magnetic_atom": -188}, {"order": "spins opposed in all of the Mn–Mn pairs at 4.24 Å and 2/3 at 6.88 Å", "energy_meV_per_magnetic_atom": -141}, {"order": "parallel spins", "energy_meV_per_magnetic_atom": 0}, {"order": "spins opposed in none of the Mn–Mn pairs at 4.24 Å and 2/3 at 6.88 Å", "energy_meV_per_magnetic_atom": 14.8}]}, "ground_state": {"method": "r²SCAN", "program": "dft", "energy_above_hull_meV_per_atom": 0}, "notes_on_the_results": {"notes": ["By their coarse meshes of k-points, the list's energies can be several meV off.", "Spins are opposed in all of the Mn–Mn pairs at 4.23 Å. The spins form alternating (001) layers, 4.2 Å apart.", "This is the lowest state found from four collinear starts. The list's distances and energies, per Mn, are from rougher runs with fewer k-points, on the structure relaxed from parallel spins. With the two compared states relaxed and with the full k-points, this state lies 200 meV per Mn below parallel spins."]}}